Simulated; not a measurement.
{"formula": "AsTeCl", "space_group": "P3m1", "property": "lattice thermal conductivity", "of": {"temperature_K": 300}, "method": {"name": "the phonons' Boltzmann equation with three-phonon, four-phonon and isotope scattering, and wave-like tunnelling between branches, on forces from r²SCAN+rVV10", "program": "The DFT code, phono3py 4.13 and FourPhonon 1.3, with our own scripts for the force constants", "known_error": "In our test of r²SCAN+rVV10 near 300 K on 14 crystals of layers or chains, and none of molecules, it was typically a factor of 1.4 from the measured value, and mostly too high."}, "notes": ["The crystal is taken as perfectly ordered, and any mixing of its elements on one kind of site, as in a solid solution, would usually lower the conductivity, and greatly if their masses differ widely.", "The conductivity is a mean over directions, for the perfect lattice as it is at 0 K, whether or not that survives to this temperature.", "The force constants were fitted to the forces in 128 randomly displaced supercells, with Born charges found by perturbation theory with r²SCAN.", "Across weak bonds the value is the least sure: in three layered crystals, other random supercells moved it by 11 to 24%, and the ratio of the best direction to the worst by up to 37%.", "The strongest bonds set the cubic forces' share, which says little of a loosely held atom.", "The carriers' medians are weighted by the heat that each mode carries, and that of the free path needn't be the product of the other two. These medians follow whichever modes still carry the heat, so more scattering can raise them.", "The carriers' speed along a direction is only its part that way, and the figures that name no direction are of the mean.", "Branches are counted from the lowest at each wavevector.", "The phonons' mesh has 5,733 wavevectors, and a listed mode's share of the heat is that of all its equivalent wavevectors together. The modes nearest Γ also stand for the longer waves that the mesh misses, so their shares, and those of the lowest frequencies, depend on the mesh.", "Tunnelling between branches is in the conductivity, and is left out of the shares of the heat and of the medians.", "Wavevectors q are in the reciprocal axes of the conventional cell.", "The values leave out spin–orbit coupling.", "The remaining notes are on the crystal's structure and ground state.", "The gap in r²SCAN+rVV10 is typically 20 to 30% too narrow, by our tests.", "With spin–orbit coupling a gap in r²SCAN+rVV10 is usually too narrow, so it needn't be nearer the real one than the gap without."], "caution": "Some of these results are doubtful; see the notes after them.", "structure": {"cell": {"a": 3.892, "c": 6.114}, "sites": [["As", "1a", 0, 0, 0], ["Te", "1b", "1/3", "2/3", 0.2601], ["Cl", "1c", "2/3", "1/3", 0.7294]], "relaxed_in": "r²SCAN+rVV10", "starting_structure": "a calculated one from the Alexandria database"}, "values": {"conductivity_W_per_m_K": 2.7, "conductivity_by_axis_W_per_m_K": {"a": 3.6, "b": 3.6, "c": 0.93}, "isotopically_pure_conductivity_W_per_m_K": 2.7, "conductivity_in_100_nm_grains_W_per_m_K": 2.1, "conductivity_by_axis_within_one_100_nm_grain_W_per_m_K": {"a": 2.8, "b": 2.8, "c": 0.65}, "frequency_below_which_heat_is_carried_in_100_nm_grains_cm-1": {"50%": 53, "90%": 135}, "percent_of_heat_by_the_lowest_three_branches_in_100_nm_grains": 82, "lattice_thermal_diffusivity_mm2_per_s": 1.8, "isochoric_heat_capacity_MJ_per_m3_K": 1.5, "heat_carriers": {"median_free_path_nm": 16, "median_speed_km_per_s": 2.0, "median_lifetime_ps": 7.9, "percent_of_heat_capacity_that_carries_half_the_heat": 2.8}, "heat_carriers_along_the_best_direction": {"median_speed_km_per_s": 1.6, "median_lifetime_ps": 7.5, "percent_of_heat_capacity_that_carries_half_the_heat": 2.0}, "heat_carriers_along_the_worst_direction": {"median_speed_km_per_s": 1.2, "median_lifetime_ps": 18, "percent_of_heat_capacity_that_carries_half_the_heat": 0.33}, "frequency_below_which_heat_is_carried_cm-1": {"50%": 48, "90%": 117}, "percent_of_heat_by_frequency_cm-1": {"0 to 20": 15, "20 to 40": 26, "40 to 60": 26, "60 to 80": 17, "80 to 100": 5, "100 to 120": 3, "120 to 140": 2, "140 to 160": 0, "160 to 180": 1, "180 to 200": 2, "over 200": 4}, "percent_of_heat_by_branch": {"1": 24, "2": 29, "3": 33, "4": 2, "5": 5, "6": 0, "7 to 9": 7}, "modes_that_carry_the_most_heat": [{"branch": 3, "at": "q = (1/21, 0, 0)", "equivalent_wavevectors": 6, "frequency_cm-1": 19, "speed_km_per_s": 4.0, "lifetime_ps": 52, "percent_of_heat": 3.3}, {"branch": 2, "at": "q = (1/21, 0, 0)", "equivalent_wavevectors": 6, "frequency_cm-1": 12, "speed_km_per_s": 2.5, "lifetime_ps": 72, "percent_of_heat": 1.8}, {"branch": 3, "at": "q = (1/21, 0, 1/13)", "equivalent_wavevectors": 6, "frequency_cm-1": 20, "speed_km_per_s": 3.3, "lifetime_ps": 42, "percent_of_heat": 1.5}, {"branch": 1, "at": "q = (0, 1/21, 1/13)", "equivalent_wavevectors": 6, "frequency_cm-1": 11, "speed_km_per_s": 2.0, "lifetime_ps": 89, "percent_of_heat": 1.2}, {"branch": 3, "at": "q = (1/21, 1/21, 1/13)", "equivalent_wavevectors": 12, "frequency_cm-1": 34, "speed_km_per_s": 3.7, "lifetime_ps": 16, "percent_of_heat": 1.2}, {"branch": 3, "at": "q = (0, 1/21, 1/13)", "equivalent_wavevectors": 6, "frequency_cm-1": 23, "speed_km_per_s": 3.8, "lifetime_ps": 22, "percent_of_heat": 1.0}, {"branch": 1, "at": "q = (1/21, 0, 0)", "equivalent_wavevectors": 6, "frequency_cm-1": 7, "speed_km_per_s": 1.7, "lifetime_ps": 81, "percent_of_heat": 1.0}, {"branch": 3, "at": "q = (2/21, 1/21, 0)", "equivalent_wavevectors": 12, "frequency_cm-1": 49, "speed_km_per_s": 3.5, "lifetime_ps": 16, "percent_of_heat": 0.9}], "heat_capacity_weighted_anharmonic_linewidth_percent_of_frequency": 4.3, "cubic_forces_at_classical_thermal_displacements_percent_of_harmonic": 17, "four_phonon_percent_of_heat_carrying_phonons_scattering": 9, "tunnelling_percent_of_conductivity": 4}, "ground_state": {"method": "r²SCAN+rVV10", "program": "dft", "energy_above_hull_meV_per_atom": 0, "magnetic_order": "none"}, "notes_on_the_results": {"notes": ["The conductivity would be 11% higher without four-phonon scattering, and unchanged in the relaxation-time approximation.", "Our own correction for the longest sound waves, which phono3py's mesh samples poorly, gives 6% of the conductivity.", "The grains' walls are taken to scatter every phonon. The conductivity in grains includes 0.12 W/(m K) of tunnelling, which was calculated again with the walls' scattering added to the modes' widths. The values by axis within one grain include tunnelling.", "Tunnelling isn't calculated again for the mean values without four-phonon scattering and with one isotope of each element, but is held at 0.12 W/(m K).", "By the fitted force constants, the lowest optical mode at Γ is 91 cm⁻¹, moving the atoms mostly perpendicular to c, with 72% of its kinetic energy on Cl and 28% on As; and the lowest mode of the waves that double the cell, at A, is 24 cm⁻¹, moving the atoms mostly perpendicular to c, with 53% of its kinetic energy on Te and 41% on As. Under 40 cm⁻¹ the fit can be off by tens of cm⁻¹, and can hide a weak instability. A mode can be low because its atoms are heavy, so these shares needn't show which atom is held most loosely.", "At 300 K its phonons are strongly damped. Heat then also shifts their frequencies, which is left out, and can change the value by a third or more.", "A separate calculation of its harmonic spectrum, by frozen waves, found no imaginary mode at its own wavevectors."]}, "run_times": {"this_property": ["Drawing of randomly displaced supercells: 1 s on 4 vCPUs (AMD EPYC).", "r²SCAN+rVV10 single point, 62 runs: from 6 s (30 atoms, 2×2×2 k-mesh) to 28 s (30 atoms, 3×3×3 k-mesh) on 16 vCPUs, summing to 14 min.", "r²SCAN+rVV10 single point, 70 runs: from 18 s (21 atoms, 10 k-points) to 36 s (27 atoms, 2×2×2 k-mesh) on 4 vCPUs (Intel Xeon), summing to 28 min.", "r²SCAN DFPT permittivity and Born charges with their ground state (3 atoms, 320 k-points, further k-points of its own for the field's response): 26 s on 4 vCPUs (Intel Xeon).", "phono3py and FourPhonon, phonon Boltzmann transport with three-phonon scattering and randomly sampled four-phonon processes, after a fit of force constants to given forces (3 atoms, 5,733 three-phonon q-points): 6.2 min on 16 vCPUs (AMD EPYC).", "Together these used 7.2 vCPU-hours."]}}